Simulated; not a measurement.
{"formula": "Y6As5", "space_group": "C2/m", "property": "electric field gradients and quadrupole couplings", "method": {"name": "r²SCAN+rVV10", "program": "dft", "known_error": "In our tests on 74 crystals, 83 quadrupole couplings of various elements lay typically 10% from the measured ones, and within 25% four times in five, though small ones can be far off."}, "notes": ["The gradients are for atoms at rest. Vzz is the tensor's principal value of largest size. A coupling is the size of eQVzz/h, for the isotope's tabulated quadrupole moment Q (Stone, IAEA, INDC(NDS)-0833, 2021). A site's number counts its element's sites in the structure's order."], "caution": "Some of these results are doubtful; see the notes after them.", "values": {"sites": {"Y1": {"Vzz_1e21_V_per_m2": 4.77, "asymmetry": 0.04}, "Y2": {"Vzz_1e21_V_per_m2": 4.92, "asymmetry": 0.02}, "As1": {"Vzz_1e21_V_per_m2": 2.72, "asymmetry": 0.87, "Vzz_axis": "at 89° to its shortest bond (to Y)", "isotope": "75As", "quadrupole_coupling_size_MHz": 20.4, "highest_NQR_line_MHz": 11.4}, "As2": {"Vzz_1e21_V_per_m2": 1.8, "asymmetry": 0.4, "Vzz_axis": "at 75° to its shortest bond (to Y)", "isotope": "75As", "quadrupole_coupling_size_MHz": 13.5, "highest_NQR_line_MHz": 6.95}, "As3": {"Vzz_1e21_V_per_m2": -1.74, "asymmetry": 0.15, "Vzz_axis": "at 53° to its shortest bond (to Y)", "isotope": "75As", "quadrupole_coupling_size_MHz": 13.1, "highest_NQR_line_MHz": 6.55}}}, "structure": {"cell": {"a": 7.055, "b": 12.201, "c": 7.058, "beta": 109.44}, "sites": [["Y", "4i", 0.2456, 0, 0.754], ["Y", "8j", 0.2465, 0.1693, 0.2482], ["As", "2a", 0, 0, 0], ["As", "4g", 0, 0.3338, 0], ["As", "4h", 0, 0.1667, 0.5]], "relaxed_in": "r²SCAN+rVV10", "starting_structure": "a calculated one from the Alexandria database"}, "ground_state": {"method": "r²SCAN+rVV10", "program": "dft", "energy_above_hull_meV_per_atom": 24, "magnetic_order": "none"}, "notes_on_the_results": {"notes": ["By Löwdin's projections, As1's p orbital along the axis of Vzz holds 1.35 electrons, and the two across it 1.36 each on average; As2's p orbital along the axis of Vzz holds 1.35 electrons, and the two across it 1.36 each on average; As3's p orbital along the axis of Vzz holds 1.36 electrons, and the two across it 1.36 each on average. These counts move charge from anions to cations, so they compare only between sites with like neighbours, and to about 0.03 electron. In our tests an imbalance of under 0.2 electron followed the gradient poorly.", "At Y1 and Y2, a coarser mesh of k-points may change the gradient by up to a quarter, or by 0.04 × 10²¹ V/m² where it is small.", "Where the asymmetry is near 1, Vzz's sign and axis say little."]}, "run_times": {"this_property": ["r²SCAN+rVV10 single point with electric field gradients, 2 runs (11 atoms): 15 s (288 k-points) and 21 s (9×9×9 k-mesh) on 16 vCPUs (AMD EPYC).", "r²SCAN+rVV10 single point (11 atoms, 288 k-points): 21 s on 16 vCPUs (AMD EPYC).", "Together these used 15 vCPU-minutes."]}}